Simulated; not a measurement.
{"formula": "BeAl2SiN4", "space_group": "I-42m", "property": "point defect", "of": {"defect": "interstitial H"}, "method": {"name": "r²SCAN supercell at one k-point, searched from several starting structures in PBEsol, corrected for its size, and set against HSE06's band edges", "program": "VASP 6.6.1, with our DFT code for the band edges and the permittivity, and pydefect 0.10.1 for the correction", "known_error": "Hydrogen's levels were 0.07 eV from measured ones on average in eight semiconductors, though in wide gaps it came out deep where a shallow state is also seen; formation energies were 0.5 eV off for Schottky and Frenkel pairs, nearly all in halides, and a like calculation of neutral oxygen vacancies was 0.8 eV off."}, "notes": ["Charges from +1 to −1 were calculated, in a supercell of 96 atoms whose images lie 9.9 Å apart. There, at one mean-value k-point, away from Γ, VASP relaxed ten defect structures with PBEsol, and then, with r²SCAN, the best at each charge that the defect held. A relaxation stops, often at its first step in the second functional, once it is predicted to gain under 4 meV more in the first or 8 meV in the second, and that gain is counted. One that runs out of steps may have up to 50 meV left. The size correction (after Kumagai and Oba) uses a static permittivity of 8.1 to 8.8 by axis.", "Aligned by the mean electrostatic potential, HSE06's valence-band top lies 0.69 eV below r²SCAN's, and its conduction-band bottom 0.03 eV below r²SCAN's, whose gap is 4.03 eV with the supercell's settings. Unless it is said below, a deep level stays put while those edges move, so its depth changes by that edge's shift.", "Only its likeliest places were calculated, so a lower one may have been missed. Only the nearest neighbours are listed, so longer bonds may be left out. HSE06 often makes so wide a gap too narrow, by a few tenths of an eV or, in the widest, by over 2 eV, so levels may lie further from one edge or both than is given, and one just inside the true gap may be missed. The edges' error also passes into the formation energies of charged states, and of those with a shallow or localised carrier.", "The remaining notes are on the crystal's structure and ground state.", "The gap in r²SCAN is typically 20 to 30% too narrow, by our tests."], "caution": "Some of these results are doubtful; see the notes after them.", "structure": {"cell": {"a": 4.22, "c": 8.446}, "sites": [["Be", "2a", 0, 0, 0], ["Al", "4d", 0, 0.5, 0.25], ["Si", "2b", 0, 0, 0.5], ["N", "8i", 0.2435, 0.2435, 0.3831]], "relaxed_in": "r²SCAN", "starting_structure": "a calculated one from the Alexandria database"}, "values": {"host_band_gap_eV": 4.69, "stable_charges": [1, -1], "transition_levels": [{"charges": "+1/-1", "above_valence_band_eV": 3.7, "below_conduction_band_eV": 0.98}], "formation_energy_with_fermi_level_at_valence_band_top_eV": {"+1": -1.03, "-1": 6.38}, "formation_energy_with_fermi_level_in_mid_gap_eV": 1.31, "growth_for_these_energies": {"favours_the_defect": "most", "chemical_potentials_from_elements_at_0_K_eV": {"H": -0.71}, "in_equilibrium_with": ["H₂ gas at 1000 K and 1 bar"]}}, "ground_state": {"method": "r²SCAN", "program": "our DFT code", "energy_above_hull_meV_per_atom": 50, "magnetic_order": "none"}, "notes_on_the_results": {"notes": ["The level (+1/−1) takes more than one electron at once (negative U), and there the charge 0 lies 0.50 eV higher with its electron self-trapped (and its self-interaction taken out).", "At a charge of +1, it has 1 N at 1.04 Å. At a charge of −1, it has 1 Si at 1.72 Å, 2 Al at 1.73 Å and 1 Be at 1.76 Å.", "The following capture's numbers are only for information, and aren't settled, since one of its two states is never stable. At a charge of 0 the defect can capture a hole from the valence-band top, which frees 4.20 eV. The atoms then move, by 1.5 amu^½ Å in mass-weighted distance, and give 1.34 eV to phonons, so the emission peaks at 2.87 eV. Of that relaxation, 0.23 eV is the correction for the cell's size, mostly for the ions' polarisation beyond it. The motion and its forces are only those within the cell. By the forces that set off that motion, the phonons' mean energy is 89 meV, and so the Huang–Rhys factor is 15. That makes the band 0.81 eV wide at half its height in the cold, and 0.84 eV at 300 K. The two states' parabolas cross 1.5 eV up, which is the classical barrier to capture without light. Any error in HSE06's gap passes into these energies. This capture is at the level (+1/0), 4.20 eV above the valence-band top and 0.49 eV below the conduction-band bottom. That isn't among the levels above, since the state at a charge of 0 misses being stable by 0.50 eV where it comes nearest. In that state the electron traps itself. 32% of its orbital is on one Be, with 24% in all on three N nearby. The Be's 3 bonds to N, of 1.67 to 1.75 Å, lengthen by between 0.02 and 0.05 Å. The Be moves 0.25 Å relative to those neighbours.", "With the Fermi level at the valence-band top, the formation energy is 3.17 eV at a charge of 0. By these runs that charge is never stable.", "H₂ is taken as no richer than at 1000 K and 1 bar, and all else is at 0 K. With the Fermi level less than 1.03 eV above the valence-band top its energy is below zero, so it would form until it had pushed the Fermi level back."]}, "run_times": {"this_property": ["Our DFT code, r²SCAN single point (8 atoms, 128 k-points): 5 s on 4 vCPUs (Intel Xeon 6975P-C).", "Our DFT code, HSE06 single point with band energies (8 atoms, 75 k-points, bands at 1 k-point): 6 s on 16 vCPUs (Intel Xeon Platinum 8488C).", "Our DFT code, r²SCAN single point with band energies (8 atoms, 245 k-points, bands at 4 k-points): 7 s on 4 vCPUs (Intel Xeon Platinum 8259CL).", "Our DFT code, r²SCAN DFPT Γ-point phonons, permittivity and Born charges with their ground state (8 atoms, 128 k-points, further k-points of its own for the field's response): 20 s on 4 vCPUs (Intel Xeon Platinum 8124M).", "pydefect, finite-size charge corrections, 14 runs: 2 to 3 s each on 4 vCPUs (AMD EPYC), summing to 32 s.", "Its runs, timed or not, include those on the perfect crystal, and any on an element, but not those behind its hull of competing phases."]}}